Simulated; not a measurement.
{"case": "Sb in place of Ge or Si at the interface of PtSi(110) on Si₀.₅Ge₀.₅(111)", "method": "The results below are calculated by density functional theory, and not measured. Each follows the name of its functional. The learned potential PET-MAD relaxed 364 starting structures. From its lowest and displacements of the best, r²SCAN in our DFT code (PAW, 500 eV, Gaussian smearing of 0.1 eV) relaxed 33 to 0.02 eV/Å on a shifted 3×2 k-mesh, and gave the listed sites' values on 6×4. The slab has a dipole correction. Its two ends are held, at the distance that PET-MAD's relaxation or else the clean cell gave, unless r²SCAN's stress across it was over 0.3 GPa and so reset that. HSE06, also in our DFT code, ran on the whole cell at r²SCAN's structures. Its value is its difference from r²SCAN on 3×2, added to r²SCAN's. Taking that on 2×1 instead moves the energies and shifts that are given by up to 0.08 eV. For 4 of HSE06's sites our DFT code warned that a state with a gap or unpaired electrons might lie lower, which wasn't pursued. Band edges are the bulk crystal's in the same functional, placed in the cell by the potential at its atoms. For the lower density, only each region's lowest site, and any undistorted rival of a distorted one, were relaxed again by r²SCAN in a wider cell, with spin where they had it and values on 3×3. The meshes leave a change of under about 0.03 eV between the densities unresolved. A site has spin only where a moment is given. Nothing has spin–orbit coupling.", "check_against_measurements": "This method failed its check against measurements: r²SCAN missed 14 segregation and partition energies at silicides and germanides by 0.46 eV (root mean square), against 0.28 eV for guessing zero, though nearly all of those rest on one study each and about half weren't at equilibrium. Its shifts at the lowest site missed 22 measured changes in the effective barrier, mostly at unknown densities of dopant, by 0.26 eV, against 0.29 eV for guessing no change, and had the right sign for only 11 of the 15 that were 0.1 eV or more. No measurement tested the segregation energy from the semiconductor's interior, which site is lowest, the barriers themselves, or any value in HSE06 or at the lower density.", "numerical_checks": "In 24 cases at contacts, r²SCAN single points in VASP came within 0.08 eV of our DFT code's for one segregation energy each and any shift, and a finer k-mesh moved those by up to 0.04 eV. A longer search found no lower site for that energy but for a form of Se in Si that only a dense sheet can take. A slab thinner by a fifth moved four dopants' energies at one contact by up to 0.07 eV from the semiconductor's interior and 0.13 eV from the metal's.", "limits": "This is one ordered interface at 0 K, with one dopant atom in each cell. It has no steps, dislocations, vacancies, clusters or second phases, which can dominate a real sample, and nothing tests whether so much of the dopant would dissolve.", "interface": "Calculated figures here are r²SCAN's, unless another method is named. PtSi (MnP type, space group Pnma, with a = 5.61, b = 3.61 and c = 5.95 Å before straining) is laid with its (110) face on Si₀.₅Ge₀.₅(111), and its [0 0 1] direction along the semiconductor's [0 1 −1]. The semiconductor has r²SCAN's own lattice, and the contact is strained to fit it, by −1.0% along that direction and +1.8% across it. This orientation was picked because it fits a small cell, and needn't be the one in which a real film grows. The SiGe is an ordered stand-in for the random alloy, in which every atom has two Si and two Ge neighbours. The Si₀.₅Ge₀.₅ ends in a plane of 3 Ge and 3 Si. The next plane has 3 Si, and the one over it 2 Pt and 1 Si. At the interface, 3 Si lie off the contact's own sites, and are counted with it. The bonds from the semiconductor to the contact, up to 1.2 times the sum of the covalent radii, are 2 Ge–Si of 2.42 to 2.43 Å, 2 Si–Si of 2.32 to 2.33 Å, 1 Si–Pt of 2.40 Å and 1 Ge–Pt of 2.54 Å. The slab has 30 Å of the semiconductor under 16 Å of the contact. The contact's far face is held on the strained crystal's sites, and is bare. Hydrogen closes every bond of the semiconductor's far face. In r²SCAN the Fermi level lies in or close to the valence band, so carriers bend the bands, by 0.10 eV between a depth of 8 Å and where the barrier is read. The learned potential PET-MAD searched over where each crystal ends and how the two lie, with single atoms of Pt and Si added or removed, and r²SCAN relaxed 10 of its lowest structures. The lowest of those was taken. Short anneals with that potential then found no lower arrangement of the same atoms. The search may have missed a lower structure, and kept only abrupt ones, so any mixing or further reaction of the two crystals is left out. The structure wasn't compared with a measured one.", "definitions": "The segregation energy is that of the cell with Sb on the lowest site found at the interface, less that with it on the lowest found in one side's interior, both in place of Ge or Si. It is negative where the dopant prefers the interface, which reaches from about 4.7 Å under the boundary to 3.7 Å over it. The boundary is the height at which Si₀.₅Ge₀.₅, below, meets PtSi. The energies in sites count from that lowest site at the interface. Every cell is neutral and has one dopant, so in an interior too the dopants form a sheet. Its carriers can pass to the other side, 1 to 2 nm away, so that reference isn't a bulk crystal's at a set Fermi level. The shift is the doped cell's barrier for electrons less the clean cell's, from the electrostatic potential at the deep atoms of each side, so that it includes any band bending in the first 1 to 2 nm. The barrier for holes changes by as much the other way. A barrier lies between the Fermi level and a band edge of bulk Si₀.₅Ge₀.₅, and is negative where the Fermi level is in that band. Sb was also tried in place of Pt or as an interstitial, with DFT only where the potential put that near the lowest. Sites that replace different atoms are compared at the chemical potentials that the crystals Si, Ge and PtSi set.", "warnings": ["Some of these results are doubtful; see the notes after them."], "dopant_density_in_1e14_per_cm2": 1.25, "segregation_energy_eV": {"from the interior of Si₀.₅Ge₀.₅": {"r2SCAN": -1.07, "HSE06": -1.14}, "from the interior of PtSi": {"r2SCAN": -1.75, "HSE06": -1.83}}, "electron_barrier_shift_eV": {"r2SCAN": -0.07, "HSE06": -0.21}, "lowest_site_at_the_interface": {"relaxed_in": "r2SCAN", "place": "the first atomic layer of Si₀.₅Ge₀.₅", "sort": "in place of Ge", "height_over_the_boundary_A": -1.0, "neighbours": "2 Si at 2.56 to 2.58 Å, 1 Ge at 2.65 Å and 1 Pt at 2.67 Å", "replaces_atom": 124}, "partition_energy_eV": {"inside PtSi less inside Si₀.₅Ge₀.₅": {"r2SCAN": 0.68, "HSE06": 0.69}}, "barriers_eV": {"r2SCAN": {"clean": {"for electrons": 0.67, "for holes": -0.08}, "doped": {"for electrons": 0.6, "for holes": -0.01}}, "HSE06": {"clean": {"for electrons": 0.99, "for holes": -0.07}, "doped": {"for electrons": 0.78, "for holes": 0.14}}}, "at_a_lower_density_in_r2SCAN": {"dopant_density_in_1e14_per_cm2": 0.63, "segregation_energy_eV": {"from the interior of Si₀.₅Ge₀.₅": -0.86, "from the interior of PtSi": -1.82}, "electron_barrier_shift_eV": -0.01, "neighbours_at_the_interface": "2 Si at 2.56 to 2.57 Å, 1 Ge at 2.65 Å and 1 Pt at 2.66 Å"}, "sites": [{"relaxed_in": "r2SCAN", "place": "the interior of Si₀.₅Ge₀.₅", "sort": "in place of Si", "height_over_the_boundary_A": -14.7, "neighbours": "2 Si at 2.58 Å and 2 Ge at 2.62 Å", "replaces_atom": 51, "counts_as_the_interface": false, "energy_eV": {"r2SCAN": 1.09}, "raises_the_upper_ends_levels_against_the_lowers_by_eV": {"r2SCAN": 0.76}}, {"relaxed_in": "r2SCAN", "place": "the interior of Si₀.₅Ge₀.₅", "sort": "in place of Ge", "height_over_the_boundary_A": -14.0, "neighbours": "2 Si at 2.57 Å and 2 Ge at 2.62 Å", "replaces_atom": 72, "counts_as_the_interface": false, "energy_eV": {"r2SCAN": 1.07, "HSE06": 1.14}, "raises_the_upper_ends_levels_against_the_lowers_by_eV": {"r2SCAN": 0.74}}, {"relaxed_in": "r2SCAN", "place": "the sixth atomic layer of Si₀.₅Ge₀.₅", "sort": "in place of Si", "height_over_the_boundary_A": -8.3, "neighbours": "2 Si at 2.59 Å and 2 Ge at 2.61 to 2.62 Å", "replaces_atom": 59, "counts_as_the_interface": false, "energy_eV": {"r2SCAN": 0.8}, "raises_the_upper_ends_levels_against_the_lowers_by_eV": {"r2SCAN": 0.71}}, {"relaxed_in": "r2SCAN", "place": "the third atomic layer of Si₀.₅Ge₀.₅", "sort": "in place of Si", "height_over_the_boundary_A": -4.2, "neighbours": "2 Si at 2.60 to 2.64 Å and 2 Ge at 2.62 Å", "replaces_atom": 106, "counts_as_the_interface": true, "energy_eV": {"r2SCAN": 0.4, "HSE06": 0.39}, "electron_barrier_shift_eV": {"r2SCAN": -0.5, "HSE06": -0.68}}, {"relaxed_in": "r2SCAN", "place": "the second atomic layer of Si₀.₅Ge₀.₅", "sort": "in place of Ge", "height_over_the_boundary_A": -1.8, "neighbours": "2 Si at 2.57 to 2.62 Å and 2 Ge at 2.63 to 2.67 Å", "replaces_atom": 125, "counts_as_the_interface": true, "energy_eV": {"r2SCAN": 0.16}, "electron_barrier_shift_eV": {"r2SCAN": -0.17}}, {"relaxed_in": "r2SCAN", "place": "the second atomic layer of Si₀.₅Ge₀.₅", "sort": "in place of Si", "height_over_the_boundary_A": -1.8, "neighbours": "2 Si at 2.62 Å and 2 Ge at 2.63 to 2.64 Å", "replaces_atom": 107, "counts_as_the_interface": true, "energy_eV": {"r2SCAN": 0.11}, "electron_barrier_shift_eV": {"r2SCAN": -0.17}}, {"relaxed_in": "r2SCAN", "place": "the first atomic layer of Si₀.₅Ge₀.₅", "sort": "in place of Ge", "height_over_the_boundary_A": -1.0, "neighbours": "2 Si at 2.56 to 2.58 Å, 1 Ge at 2.65 Å and 1 Pt at 2.67 Å", "replaces_atom": 124, "counts_as_the_interface": true, "energy_eV": {"r2SCAN": 0.0, "HSE06": 0.0}, "electron_barrier_shift_eV": {"r2SCAN": -0.07, "HSE06": -0.21}}, {"relaxed_in": "r2SCAN", "place": "the first atomic layer of Si₀.₅Ge₀.₅", "sort": "in place of Si", "height_over_the_boundary_A": -0.9, "neighbours": "1 Si at 2.59 Å, 2 Ge at 2.62 to 2.64 Å and 1 Pt at 2.63 Å", "replaces_atom": 110, "counts_as_the_interface": true, "energy_eV": {"r2SCAN": 0.09, "HSE06": 0.07}, "electron_barrier_shift_eV": {"r2SCAN": -0.11, "HSE06": -0.24}}, {"relaxed_in": "r2SCAN", "place": "the interior of PtSi", "sort": "in place of Si", "height_over_the_boundary_A": 8.0, "neighbours": "6 Pt at 2.61 to 2.80 Å", "replaces_atom": 158, "counts_as_the_interface": false, "energy_eV": {"r2SCAN": 1.78}}, {"relaxed_in": "r2SCAN", "place": "the interior of PtSi", "sort": "in place of Si", "height_over_the_boundary_A": 9.9, "neighbours": "6 Pt at 2.60 to 2.83 Å", "replaces_atom": 164, "counts_as_the_interface": false, "energy_eV": {"r2SCAN": 1.75, "HSE06": 1.83}}], "change_in_an_electrons_potential_energy": {"about": "In r²SCAN, with the dopant on that lowest site: the median over the other atoms in slices of 4 Å, against the deep atoms of Si₀.₅Ge₀.₅.", "height_over_the_boundary_A": [-30, -26, -22, -18, -14, -10, -6, -2, 2, 6, 10, 14, 16], "eV": [0.01, 0.0, 0.0, -0.01, -0.02, -0.04, -0.1, -0.12, 0.05, 0.07, 0.07, 0.07, 0.07]}, "structures": {"about": "Cartesian positions in Å, both relaxed in r²SCAN. The doped one has the lowest site at the interface, and began from PET-MAD's relaxed structure. Atoms count from 1.", "cell": [[0.0, 6.7959, 0.0], [-11.7709, 0.0, 0.0], [0.0, 0.0, 61.7475]], "boundary_z": 38.76, "held_atoms": [1, 2, 3, 4, 13, 14, 15, 16, 25, 26, 27, 28, 37, 38, 39, 40, 41, 42, 176, 177, 178, 179, 180, 181, 182, 206, 207, 208, 209, 210, 211, 212], "clean": ["Si -7.854 4.576 8.062", "Ge -5.893 3.409 8.769", "Ge -5.893 1.084 8.037", "Si -7.854 6.786 8.863", "Si -7.854 0.024 11.219", "Ge -5.892 5.671 11.993", "Ge -5.892 3.356 11.210", "Si -7.854 2.242 12.037", "Si -7.854 2.278 14.404", "Ge -5.892 1.140 15.196", "Ge -5.892 5.618 14.432", "Si -7.854 4.494 15.240", "Si -3.931 4.576 8.062", "Ge -1.969 3.409 8.769", "Ge -1.969 1.083 8.037", "Si -3.931 6.786 8.863", "Si -3.931 0.023 11.219", "Ge -1.969 5.671 11.993", "Ge -1.969 3.355 11.210", "Si -3.930 2.242 12.037", "Si -3.930 2.278 14.404", "Ge -1.968 1.140 15.195", "Ge -1.968 5.618 14.432", "Si -3.930 4.493 15.240", "Si -0.007 4.576 8.062", "Ge -9.816 3.409 8.769", "Ge -9.816 1.084 8.037", "Si -0.007 6.786 8.863", "Si -0.007 0.023 11.219", "Ge -9.816 5.671 11.993", "Ge -9.816 3.356 11.210", "Si -0.007 2.242 12.037", "Si -0.007 2.278 14.404", "Ge -9.816 1.140 15.196", "Ge -9.816 5.619 14.432", "Si -0.007 4.494 15.240", "H -7.854 4.641 6.569", "H -5.893 1.019 6.500", "H -3.931 4.641 6.569", "H -1.969 1.018 6.500", "H -0.007 4.641 6.569", "H -9.816 1.019 6.500", "Si -7.854 4.532 17.609", "Ge -5.892 3.398 18.405", "Ge -5.892 1.085 17.635", "Si -7.854 6.752 18.439", "Si -7.854 -0.005 20.809", "Ge -5.891 5.659 21.606", "Ge -5.892 3.343 20.844", "Si -7.854 2.213 21.645", "Si -7.854 2.254 24.016", "Ge -5.893 1.121 24.814", "Ge -5.891 5.604 24.044", "Si -7.854 4.477 24.842", "Si -7.853 4.523 27.211", "Ge -5.899 3.386 28.009", "Ge -5.894 1.068 27.252", "Si -7.849 6.736 28.068", "Si -7.845 -0.014 30.446", "Ge -5.898 5.631 31.263", "Ge -5.906 3.335 30.444", "Si -7.850 2.208 31.285", "Si -3.930 4.532 17.609", "Ge -1.968 3.398 18.405", "Ge -1.968 1.084 17.634", "Si -3.930 6.751 18.438", "Si -3.929 -0.006 20.808", "Ge -1.968 5.657 21.607", "Ge -1.968 3.342 20.843", "Si -3.930 2.211 21.644", "Si -3.929 2.250 24.014", "Ge -1.968 1.116 24.816", "Ge -1.967 5.600 24.045", "Si -3.930 4.470 24.843", "Si -3.931 4.507 27.212", "Ge -1.967 3.374 28.006", "Ge -1.969 1.056 27.255", "Si -3.938 6.723 28.051", "Si -3.944 6.757 30.421", "Ge -1.980 5.621 31.206", "Ge -1.966 3.311 30.440", "Si -3.949 2.193 31.212", "Si -0.006 4.532 17.608", "Ge -9.816 3.399 18.405", "Ge -9.816 1.085 17.635", "Si -0.007 6.751 18.438", "Si -0.007 -0.006 20.808", "Ge -9.816 5.660 21.607", "Ge -9.816 3.343 20.844", "Si -0.006 2.211 21.646", "Si -0.006 2.249 24.017", "Ge -9.814 1.121 24.821", "Ge -9.816 5.605 24.045", "Si -0.004 4.470 24.844", "Si -0.003 4.507 27.214", "Ge -9.806 3.387 28.016", "Ge -9.813 1.067 27.263", "Si -0.004 6.722 28.055", "Si -0.003 6.757 30.427", "Ge -9.801 5.650 31.246", "Ge -9.798 3.339 30.454", "Si -11.755 2.190 31.221", "Si -7.850 2.257 33.671", "Ge -5.890 1.097 34.445", "Ge -5.905 5.563 33.723", "Si -7.873 4.464 34.576", "Si -7.914 4.539 36.992", "Ge -5.956 3.350 37.745", "Ge -5.921 1.030 36.895", "Si -7.843 6.758 37.891", "Si -3.959 2.225 33.565", "Ge -1.970 1.114 34.252", "Ge -1.990 5.553 33.642", "Si -3.939 4.395 34.492", "Si -3.932 4.398 36.889", "Ge -1.902 3.322 37.628", "Ge -1.961 1.072 36.637", "Si -3.877 6.669 37.469", "Si -11.741 2.234 33.576", "Ge -9.799 1.128 34.488", "Ge -9.799 5.607 33.693", "Si -0.001 4.449 34.399", "Si -0.008 4.486 36.742", "Ge -9.905 3.436 37.810", "Ge -9.781 1.110 36.959", "Si -0.038 6.722 37.483", "Pt -7.755 0.448 40.244", "Pt -10.556 3.574 40.267", "Si -6.250 2.445 39.964", "Si -9.883 1.358 40.743", "Si -0.754 0.326 39.660", "Pt -11.280 6.346 41.619", "Pt -8.204 2.859 41.761", "Pt -7.699 5.222 43.199", "Pt -10.613 1.952 43.205", "Si -7.028 1.000 42.718", "Si -9.966 6.095 43.669", "Si -0.170 3.830 42.171", "Si -9.011 5.330 40.990", "Si -8.962 3.426 44.146", "Si -1.027 2.683 39.804", "Si -4.226 1.508 40.842", "Si -3.055 6.623 39.643", "Pt -5.420 6.186 41.921", "Pt -2.454 2.870 41.784", "Pt -1.792 5.309 43.193", "Pt -4.739 1.972 43.246", "Si -1.153 0.999 42.650", "Si -4.054 6.104 43.799", "Si -5.930 3.814 42.037", "Si -3.398 5.009 41.252", "Si -3.075 3.454 44.205", "Pt -11.274 4.296 44.752", "Pt -8.361 0.800 44.724", "Pt -7.684 3.235 46.229", "Pt -10.638 6.717 46.215", "Si -7.031 5.805 45.659", "Si -9.972 4.111 46.779", "Si -0.159 1.723 45.207", "Pt -11.282 2.304 47.784", "Pt -8.352 5.669 47.686", "Pt -7.688 1.251 49.242", "Pt -10.631 4.773 49.236", "Si -7.029 3.868 48.692", "Si -9.972 2.131 49.801", "Si -0.178 6.551 48.251", "Si -9.008 1.433 47.203", "Pt -11.297 0.341 50.817", "Pt -8.349 3.678 50.706", "Pt -7.732 6.082 52.184", "Pt -10.649 2.753 52.195", "Si -7.046 1.884 51.743", "Si -10.035 0.145 52.968", "Si -0.156 4.613 51.324", "Si -9.042 6.282 50.208", "Pt -11.305 5.133 53.736", "Pt -8.362 1.652 53.694", "Pt -7.699 4.046 55.206", "Pt -10.642 0.730 55.248", "Si -7.050 6.643 54.684", "Si -0.183 2.535 54.258", "Si -9.011 4.249 53.172", "Pt -5.366 4.285 44.810", "Pt -2.452 0.822 44.763", "Pt -1.763 3.233 46.230", "Pt -4.768 6.756 46.216", "Si -1.122 5.810 45.688", "Si -4.068 4.094 46.810", "Si -6.085 1.747 45.236", "Pt -5.401 2.305 47.809", "Pt -2.479 5.678 47.696", "Pt -1.798 1.253 49.238", "Pt -4.749 4.767 49.237", "Si -1.133 3.873 48.690", "Si -4.081 2.125 49.811", "Si -6.065 6.549 48.261", "Si -3.110 1.440 47.202", "Pt -5.411 0.345 50.816", "Pt -2.456 3.672 50.703", "Pt -1.849 6.078 52.180", "Pt -4.766 2.759 52.197", "Si -1.157 1.880 51.747", "Si -4.148 0.144 52.966", "Si -6.045 4.616 51.324", "Si -3.156 6.281 50.203", "Pt -5.419 5.133 53.736", "Pt -2.477 1.652 53.694", "Pt -1.814 4.046 55.206", "Pt -4.756 0.730 55.248", "Si -1.165 6.643 54.684", "Si -6.068 2.535 54.258", "Si -3.125 4.249 53.172"], "doped": ["Si -7.854 4.576 7.970", "Ge -5.893 3.409 8.677", "Ge -5.892 1.084 7.945", "Si -7.854 6.786 8.771", "Si -7.850 0.027 11.127", "Ge -5.888 5.675 11.901", "Ge -5.888 3.359 11.118", "Si -7.849 2.246 11.944", "Si -7.846 2.285 14.311", "Ge -5.883 1.148 15.102", "Ge -5.884 5.625 14.339", "Si -7.845 4.501 15.146", "Si -3.931 4.576 7.970", "Ge -1.969 3.409 8.676", "Ge -1.969 1.083 7.945", "Si -3.931 6.786 8.771", "Si -3.927 0.027 11.127", "Ge -1.964 5.675 11.900", "Ge -1.964 3.359 11.117", "Si -3.926 2.246 11.944", "Si -3.922 2.285 14.311", "Ge -1.960 1.147 15.101", "Ge -1.960 5.625 14.338", "Si -3.921 4.501 15.146", "Si -0.007 4.576 7.970", "Ge -9.816 3.409 8.677", "Ge -9.816 1.084 7.945", "Si -0.007 6.786 8.771", "Si -0.003 0.027 11.127", "Ge -9.811 5.675 11.901", "Ge -9.811 3.359 11.118", "Si -0.002 2.246 11.944", "Si 0.002 2.285 14.311", "Ge -9.807 1.148 15.102", "Ge -9.807 5.626 14.339", "Si 0.002 4.501 15.146", "H -7.854 4.641 6.476", "H -5.893 1.019 6.408", "H -3.931 4.641 6.476", "H -1.969 1.018 6.408", "H -0.007 4.641 6.476", "H -9.816 1.019 6.408", "Si -7.841 4.542 17.515", "Ge -5.879 3.409 18.311", "Ge -5.879 1.095 17.541", "Si -7.841 6.763 18.345", "Si -7.837 0.009 20.714", "Ge -5.874 5.673 21.511", "Ge -5.875 3.356 20.749", "Si -7.837 2.228 21.550", "Si -7.834 2.271 23.920", "Ge -5.872 1.138 24.716", "Ge -5.870 5.620 23.948", "Si -7.833 4.494 24.748", "Si -7.829 4.541 27.116", "Ge -5.874 3.405 27.913", "Ge -5.870 1.088 27.154", "Si -7.824 6.755 27.972", "Si -7.815 0.007 30.350", "Ge -5.862 5.656 31.158", "Ge -5.875 3.357 30.348", "Si -7.818 2.230 31.192", "Si -3.918 4.542 17.514", "Ge -1.955 3.409 18.310", "Ge -1.956 1.095 17.540", "Si -3.917 6.762 18.344", "Si -3.913 0.007 20.713", "Ge -1.951 5.671 21.512", "Ge -1.951 3.355 20.748", "Si -3.912 2.225 21.548", "Si -3.909 2.266 23.918", "Ge -1.947 1.133 24.718", "Ge -1.946 5.616 23.949", "Si -3.909 4.486 24.747", "Si -3.907 4.527 27.116", "Ge -1.942 3.393 27.911", "Ge -1.943 1.076 27.157", "Si -3.912 6.745 27.949", "Si -3.915 6.784 30.316", "Ge -1.956 5.646 31.105", "Ge -1.939 3.333 30.345", "Si -3.920 2.216 31.121", "Si 0.006 4.542 17.514", "Ge -9.803 3.410 18.310", "Ge -9.803 1.095 17.541", "Si 0.006 6.762 18.343", "Si 0.010 0.008 20.713", "Ge -9.799 5.673 21.512", "Ge -9.799 3.357 20.749", "Si 0.011 2.225 21.550", "Si 0.015 2.266 23.921", "Ge -9.793 1.137 24.725", "Ge -9.795 5.621 23.949", "Si 0.017 4.487 24.750", "Si 0.022 4.526 27.119", "Ge -9.781 3.405 27.920", "Ge -9.788 1.084 27.166", "Si 0.021 6.741 27.960", "Si 0.025 6.778 30.332", "Ge -9.771 5.666 31.144", "Ge -9.770 3.355 30.358", "Si -11.728 2.212 31.128", "Si -7.805 2.278 33.579", "Ge -5.850 1.120 34.368", "Ge -5.853 5.597 33.614", "Si -7.816 4.496 34.458", "Si -7.732 4.625 36.860", "Ge -5.876 3.356 37.717", "Ge -5.870 1.064 36.819", "Si -7.768 6.797 37.861", "Si -3.927 2.252 33.475", "Ge -1.946 1.139 34.179", "Ge -1.971 5.585 33.539", "Si -3.905 4.418 34.411", "Si -3.894 4.428 36.812", "Ge -1.895 3.339 37.595", "Ge -1.946 1.109 36.566", "Si -3.841 6.690 37.422", "Si -11.721 2.253 33.485", "Ge -9.766 1.148 34.368", "Ge -9.762 5.624 33.592", "Si 0.018 4.478 34.282", "Si -0.090 4.558 36.614", "Sb -9.850 3.468 37.761", "Ge -9.732 0.992 36.824", "Si -0.043 6.759 37.437", "Pt -7.770 0.484 40.203", "Pt -10.602 3.635 40.319", "Si -6.238 2.447 39.944", "Si -9.909 1.380 40.760", "Si -0.740 0.347 39.627", "Pt -11.289 6.380 41.593", "Pt -8.242 2.847 41.778", "Pt -7.704 5.205 43.205", "Pt -10.639 1.881 43.298", "Si -7.048 0.981 42.707", "Si -9.972 6.096 43.652", "Si -0.179 3.764 42.227", "Si -9.016 5.372 41.032", "Si -8.974 3.398 44.144", "Si -1.038 2.704 39.795", "Si -4.226 1.478 40.824", "Si -3.033 6.620 39.607", "Pt -5.430 6.172 41.911", "Pt -2.466 2.859 41.762", "Pt -1.804 5.304 43.162", "Pt -4.751 1.957 43.232", "Si -1.181 0.988 42.653", "Si -4.064 6.099 43.786", "Si -5.952 3.800 42.015", "Si -3.403 5.010 41.221", "Si -3.092 3.448 44.185", "Pt -11.282 4.308 44.708", "Pt -8.363 0.776 44.740", "Pt -7.688 3.234 46.212", "Pt -10.643 6.687 46.251", "Si -7.033 5.793 45.677", "Si -9.979 4.117 46.758", "Si -0.195 1.689 45.261", "Pt -11.292 2.318 47.762", "Pt -8.355 5.648 47.705", "Pt -7.692 1.256 49.228", "Pt -10.634 4.754 49.258", "Si -7.030 3.857 48.696", "Si -9.977 2.135 49.789", "Si -0.183 6.535 48.270", "Si -9.014 1.432 47.197", "Pt -11.301 0.346 50.802", "Pt -8.348 3.669 50.713", "Pt -7.735 6.083 52.183", "Pt -10.649 2.746 52.199", "Si -7.048 1.880 51.744", "Si -10.038 0.149 52.964", "Si -0.159 4.608 51.334", "Si -9.043 6.283 50.207", "Pt -11.305 5.133 53.736", "Pt -8.362 1.652 53.694", "Pt -7.699 4.046 55.206", "Pt -10.642 0.730 55.248", "Si -7.050 6.643 54.684", "Si -0.183 2.535 54.258", "Si -9.011 4.249 53.172", "Pt -5.377 4.281 44.790", "Pt -2.473 0.808 44.772", "Pt -1.775 3.251 46.209", "Pt -4.774 6.740 46.230", "Si -1.132 5.800 45.683", "Si -4.082 4.101 46.798", "Si -6.090 1.731 45.230", "Pt -5.404 2.307 47.793", "Pt -2.482 5.666 47.704", "Pt -1.803 1.256 49.222", "Pt -4.752 4.759 49.246", "Si -1.137 3.870 48.695", "Si -4.087 2.127 49.803", "Si -6.071 6.540 48.271", "Si -3.119 1.445 47.194", "Pt -5.416 0.348 50.810", "Pt -2.459 3.664 50.707", "Pt -1.851 6.080 52.174", "Pt -4.768 2.756 52.197", "Si -1.157 1.877 51.746", "Si -4.150 0.145 52.965", "Si -6.049 4.614 51.329", "Si -3.160 6.283 50.199", "Pt -5.419 5.133 53.736", "Pt -2.477 1.652 53.694", "Pt -1.814 4.046 55.206", "Pt -4.756 0.730 55.248", "Si -1.165 6.643 54.684", "Si -6.068 2.535 54.258", "Si -3.125 4.249 53.172"]}, "notes_on_the_results": {"warnings": ["In r²SCAN the Fermi level of the clean and doped cells lies at or past a band edge of Si₀.₅Ge₀.₅. Carriers then limit the shift, which depends on the method's gap and the slab's thickness.", "In HSE06 the Fermi level of the clean cell lies at or past a band edge of Si₀.₅Ge₀.₅. Carriers then limit the shift, which depends on the method's gap and the slab's thickness.", "In r²SCAN a site about halfway to the interior of Si₀.₅Ge₀.₅ differs from the like site there by −0.27 eV, so that reference depends on its depth or its neighbours.", "In r²SCAN the segregation energy from Si₀.₅Ge₀.₅ changes by +0.21 eV at the lower density, so the main value isn't a lone dopant's."]}, "run_times": ["r²SCAN relaxation in our DFT code, 34 runs (212 to 213 atoms): 346 to 798 s each on 16 vCPUs (AMD EPYC).", "search of the dopant's sites with the learned potential PET-MAD (212 atoms): 954 s on 16 vCPUs (Intel Xeon).", "r²SCAN single point in our DFT code, 19 runs (2 to 212 atoms): 5 to 716 s each on 16 vCPUs (AMD EPYC).", "r²SCAN single point in our DFT code, 11 runs (212 atoms): 317 to 405 s each on 32 vCPUs (AMD EPYC).", "HSE06 single point in our DFT code, 6 runs (212 atoms): 305 to 753 s each on 60 vCPUs (AMD EPYC, Intel Xeon).", "HSE06 single point in our DFT code, 2 runs (2 atoms): 6 to 7 s each on 16 vCPUs (AMD EPYC).", "HSE06 single point in our DFT code, 6 runs (212 atoms): 141 to 171 s each on 32 vCPUs (AMD EPYC).", "r²SCAN relaxation in our DFT code, 4 runs (424 atoms): 513 to 727 s each on 32 vCPUs (AMD EPYC).", "r²SCAN single point in our DFT code, 4 runs (424 atoms): 284 to 591 s each on 60 vCPUs (AMD EPYC, Intel Xeon).", "r²SCAN band edges of a bulk crystal in our DFT code, 2 runs (4 atoms): 8 to 9 s each on 16 vCPUs (AMD EPYC).", "HSE06 band edges of a bulk crystal in our DFT code (4 atoms): 20 s on 16 vCPUs (AMD EPYC)."]}